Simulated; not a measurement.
{"formula": "Li2CdGeS4", "space_group": "Pmn2_1", "property": "an insulator's gap by self-consistent GW, with excitons in the screening", "method": {"name": "QSGW with the vertex, starting from the crystal as relaxed in r²SCAN", "program": "VASP 6.6.1; our DFT code", "as_run": ["QSGW with the vertex, by VASP on top of our DFT code's G₀W₀, on the structure that r²SCAN relaxed in our DFT code, without spin–orbit coupling or phonons. Starting from HSE06, the levels and orbitals are iterated in both G and the screening, first plainly and then with the attraction between electrons and holes in the screening."], "by_quantity": ["band gap, least direct gap: QSGW with the vertex"], "in_general": "Quasiparticle self-consistent GW, with a vertex that adds the attraction between electrons and holes to its screening, and so removes most of plain QSGW's excess. A like method missed measured gaps by 0.3 eV on average over 101 crystals (Großmann and colleagues, 2025). Spin–orbit coupling and phonons, which both narrow gaps, are left out. Our DFT code calculates the first step and VASP the further cycles. Our own scripts extrapolate the first step in plane waves and k-points, add the cycles' change, corrected for their coarse mesh, and interpolate onto denser bands.", "caveats": ["The vertex's step is from 4 k-points, with 52 filled bands and 48 empty ones. The numerical error is about ±0.29 eV, its largest part from the vertex's bands and cycles."]}, "notes": ["QSGW with the vertex, by VASP on top of our DFT code's G₀W₀, on the structure that r²SCAN relaxed in our DFT code, without spin–orbit coupling or phonons. Starting from HSE06, the levels and orbitals are iterated in both G and the screening, first plainly and then with the attraction between electrons and holes in the screening.", "The attraction between electrons and holes makes the electrons screen more strongly, and that is what narrows the gap."], "structure": {"cell": {"a": 7.775, "b": 6.856, "c": 6.403}, "sites": [["Li", "4b", 0.2462, 0.1703, 0], ["Cd", "2a", 0, 0.3513, 0.4987], ["Ge", "2a", 0, 0.6738, 1.001], ["S", "2a", 0, 0.365, 0.8981], ["S", "2a", 0, 0.6926, 0.3473], ["S", "4b", 0.2289, 0.8319, 0.8797]], "relaxed_in": "r²SCAN", "starting_structure": "a measured one from the Crystallography Open Database"}, "values": {"band_gap_by_QSGW_with_the_vertex_in_eV": 4.28, "least_direct_gap_by_QSGW_with_the_vertex_in_eV": 4.28}, "notes_on_the_results": {"notes": ["Band gap by QSGW with the vertex: 4.28 eV, direct, at Γ.", "Between the two edge states HSE06 gives a gap of 3.46 eV, one step of GW from it gives 4.30, QSGW gives 4.70 and QSGW with the vertex gives 4.28."], "on_the_method": {"uncertainty_of_the_calculation": {"band gap": "0.29 eV"}}}, "run_times": {"this_calculation": ["Our DFT code, G₀W₀@HSE06 quasiparticle energies with their ground state (16 atoms, 8 k-points, 839 bands, 100 eV screening cutoff): 1.8 min on 4 vCPUs (AMD EPYC).", "Our DFT code, G₀W₀@HSE06 quasiparticle energies with their ground state (16 atoms, 16 k-points, 839 bands, 100 eV screening cutoff): 57 s on 16 vCPUs (AMD EPYC).", "Our DFT code, G₀W₀@r²SCAN quasiparticle energies with their ground state, 3 runs (16 atoms, 2 k-points): from 11 s (839 bands, 100 eV screening cutoff) to 61 s (1,707 bands, 165 eV screening cutoff) on 4 vCPUs (AMD EPYC), summing to 1.7 min.", "Our DFT code, G₀W₀@r²SCAN quasiparticle energies with their ground state (16 atoms, 2 k-points, 3,313 bands, 260 eV screening cutoff): 47 s on 16 vCPUs (AMD EPYC).", "Our DFT code, r²SCAN single point with band energies (16 atoms, 36 k-points, bands at 2 k-points): 18 s on 4 vCPUs (Intel Xeon)."]}}